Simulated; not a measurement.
{"formula": "Tl2Co3F8", "space_group": "C2/m", "property": "relaxed structure and formation energy", "method": {"name": "r²SCAN+U+rVV10 (U = 2.3 eV on Co)", "program": "our DFT code", "known_error": "On oxides and halides with a U in our tests, it missed measured formation enthalpies by 0.03 eV per atom and volumes by 2% on average; but in 131 F-rich crystals, r²SCAN+rVV10, mostly without a U, made every volume smaller than the measured one, by 6% on average. Its competing phases and elements may have used any of our builds. Put on one zero, their energies agreed within 0.13 meV per atom in nine of ten, but about one magnetic run in fifty ended in another state."}, "notes": ["A learned potential took the relaxation's first steps, and DFT finished it. No distortion of lower symmetry was looked for, except any that an order of spins or orbitals brings, so the crystal may be unstable against one.", "The values with spin–orbit coupling rest on a further run, with no atom moved and the spins started along c. All the others leave it out. In our tests on six compounds, our DFT code and VASP differed by 0.01 eV per atom on average in the coupling's effect on the formation energy.", "The hull is built from a list of measured and predicted phases of these elements, in the same method. Most of those were relaxed by a learned potential and then loosely by DFT, which in a few left the potential's cell as it was.", "The energies of the metals with a U, and of O₂, F₂ and Cl₂, each have a shift that is fitted to measured formation enthalpies.", "In our tests on fluorides of Cr and Co, the method favoured the metal's higher valence by about 0.2 eV per metal atom, which bears on the energy above the hull.", "A label such as Co1 counts that element's sites, in the structure's order.", "The formation energy is relative to hcp Tl, Co's fitted energy and F₂'s fitted energy.", "Our list of phases has no other structure of this formula, so none was compared.", "In our tests on five chlorides and bromides, the gap in r²SCAN with a U was up to 1.5 eV too narrow. We have tested no fluoride, whose gap may be several eV too narrow.", "With spin–orbit coupling a gap in r²SCAN+U+rVV10 is usually too narrow, so it needn't be nearer the real one than the gap without.", "r²SCAN+U+rVV10 can choose the wrong magnetic order, or give one to a crystal that really has none."], "caution": "Some of these results are doubtful; see the notes after them.", "values": {"formation_energy_eV_per_atom": -2.171, "energy_above_hull_meV_per_atom": 62, "band_gap_eV": 3.35, "gap_is_direct": false, "least_direct_gap_eV": 3.53, "density_g_per_cm3": 5.84, "volume_Å3_per_atom": 16.14, "magnetic_order": "ferromagnetic", "kind_of_order_is_decided_in_this_method": false, "net_moment_μB_per_formula_unit": 9.0, "formation_energy_with_spin_orbit_eV_per_atom": -2.141, "band_gap_with_spin_orbit_eV": 3.22, "dimensions_of_bonding": 2, "is_polar": false, "nearest_neighbours_Å": {"Co–F": 2.02, "Tl–F": 2.53}, "neighbours": {"Tl": "4 F (1 at 2.53, 2 at 2.56 and 1 at 2.92 Å) [TlF₄, with angles of 83, 86, 96 and 139°; 2 more F at 3.10 Å]", "Co1": "6 F (4 at 2.02 and 2 at 2.09 Å) [CoF₆ octahedron, angles 80 to 100°]", "Co2": "6 F (2 at 2.02, 2 at 2.03 and 2 at 2.09 Å) [CoF₆ octahedron, angles 80 to 99°]", "F1": "3 Co at 2.09 Å and 1 Tl at 2.92 Å", "F2": "2 Co at 2.03 Å (98° apart) and 1 Tl at 2.53 Å", "F3": "2 Co at 2.02 Å (102° apart) and 1 Tl at 2.56 Å"}, "shortest_distances_of_other_pairs_Å": {"Co–Co": 3.06, "Tl–Tl": 3.88, "Tl–Co": 3.93}, "lowest_mixture_of_other_formulas": [{"formula": "TlCoF3", "space_group": "Pm-3m", "share_of_atoms": 0.769, "formation_energy_eV_per_atom": -2.202, "structure_is_from": "the Materials Project"}, {"formula": "CoF2", "space_group": "P4_2/mnm", "share_of_atoms": 0.231, "formation_energy_eV_per_atom": -2.341, "structure_is_from": "the Materials Project"}], "energy_above_that_mixture_meV_per_atom": 62}, "structure": {"cell": {"a": 13.104, "b": 6.248, "c": 5.404, "beta": 108.46}, "sites": [["Tl", "4i", 0.2851, 0, 0.8302], ["Co", "2a", 0, 0, 0], ["Co", "4h", 0, 0.2548, 0.5], ["F", "4i", 0.0833, 0, 0.4005], ["F", "4i", 0.4057, 0, 0.5446], ["F", "8j", 0.0831, 0.2294, 0.884]], "relaxed_in": "r²SCAN+U+rVV10 (U = 2.3 eV on Co)", "before_relaxation": {"source": "a calculated one from the Alexandria database", "space_group": "C2/m", "cell": {"a": 13.471, "b": 6.402, "c": 5.508, "beta": 109.18}, "sites": [["Tl", "4i", 0.2902, 0, 0.8277], ["Co", "2a", 0, 0, 0], ["Co", "4h", 0, 0.2539, 0.5], ["F", "4i", 0.0821, 0, 0.4025], ["F", "4i", 0.4078, 0, 0.5394], ["F", "8j", 0.0825, 0.2247, 0.884]]}}, "notes_on_the_results": {"notes": ["Another state ties with parallel spins, which are shown by convention.", "Through its 4 F, Tl shares corners with 9 Co. Through its 6 F, each Co shares edges with 4 Co, and corners with 6 Tl.", "The strongest bonds, judged by their lengths, form layers, and the shortest contact between those is Tl–F at 2.92 Å.", "The relaxed crystal is itself among the listed phases, one from Alexandria.", "The magnetic order is undecided, since the lowest states are too close to rank with confidence.", "The gap depends on the order: in r²SCAN+U+rVV10 and on the same k-points, another state, with opposed spins and no net moment, has a gap that is 0.15 eV wider.", "Occupations of the d shells' natural orbitals, out of 1 for each spin, with U = 2.3 eV on Co: Co1, majority 1.00 × 5 and minority 1.00 × 2, 0.10, 0.08, 0.03; Co2, majority 1.00 × 5 and minority 1.00 × 2, 0.09, 0.08, 0.03.", "The electrons with a U may settle in several states, and this is the lowest that a search found in this cell.", "The band gap is indirect, from the zone-boundary point k = (1, 0, −0.5) to a point near k = (0.39, 0.42, −0.54). Both edges of the gap belong to the minority spin. The least direct gap within one spin lies at a point near k = (0.63, 0.41, −0.53). Here k is in the reciprocal axes of the conventional cell."]}, "run_times": {"relaxation_and_ground_state": ["The learned potential PET-OMat, first guess at the structure, which DFT may not use (13 atoms): 10 s on 4 vCPUs (AMD EPYC).", "Our DFT code, r²SCAN+U+rVV10 single point, 11 runs (13 atoms): from 6 s (32 k-points, light settings) to 32 s (48 k-points, spin-polarised) on 4 vCPUs, summing to 2.7 min.", "Our DFT code, r²SCAN+U+rVV10 single point, 12 runs (spin-polarised, light settings): from 9 s to 29 s (both of those: 26 atoms, 16 k-points) on 16 vCPUs, summing to 2.9 min.", "Our DFT code, r²SCAN+U+rVV10 search for the lowest filling of the orbitals, 2 runs (13 atoms, 15 k-points, spin-polarised, light settings): 34 s to 4.2 min each on 4 vCPUs.", "Our DFT code, r²SCAN+U+rVV10 relaxation, 5 runs (spin-polarised): from 17 s (13 atoms, 48 k-points, 7 steps) to 41 s (26 atoms, 96 k-points, 2 steps) on 16 vCPUs, summing to 2.1 min.", "Our DFT code, r²SCAN+U+rVV10 single point with band energies, 4 runs (13 atoms, spin-polarised): from 8 s (32 k-points, bands at 21 k-points) to 41 s (192 k-points, bands at 30 k-points) on 16 vCPUs (Intel Xeon), summing to 1.7 min.", "Our DFT code, r²SCAN+U+rVV10+SOC single point with band energies, 2 runs (13 atoms, 32 k-points): 29 s (bands at 21 k-points) and 59 s (with a search for the band edges over many further k-points) on 16 vCPUs (Intel Xeon).", "Together these used 2.7 vCPU-hours."]}}